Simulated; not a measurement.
{"formula": "CaY2Zn", "space_group": "P4mm", "property": "relaxed structure and formation energy", "method": {"name": "r²SCAN", "program": "dft", "known_error": "On alloys and other crystals with few anions or none in our tests, it missed measured formation enthalpies by 0.05 eV per atom and volumes by 1.5% on average. Its competing phases and elements may have used any of our builds. Put on one zero, their energies agreed within 0.13 meV per atom in nine of ten, but about one magnetic run in fifty ended in another state."}, "notes": ["A learned potential took the relaxation's first steps, and DFT finished it. No distortion of lower symmetry was looked for, except any that an order of spins or orbitals brings, so the crystal may be unstable against one.", "The hull is built from a list of measured and predicted phases of these elements, in the same method. Most of those were relaxed by a learned potential and then loosely by DFT, which in a few left the potential's cell as it was.", "In our tests the cohesive energies of 22 transition metals missed by 0.4 eV per atom on average, and a compound carries its elements' errors in proportion.", "The states at the Fermi level are averaged over about 0.1 eV.", "A label such as Y1 counts that element's sites, in the structure's order.", "The formation energy is relative to fcc Ca, hcp Y (ferromagnetic in r²SCAN, unlike the real metal; the moments lower that metal by about 40 meV per Y atom) and hcp Zn.", "Our list of phases has no other structure of this formula, so none was compared.", "r²SCAN can give a metal moments that are too large, or that the real one lacks, and can choose the wrong order."], "caution": "Some of these results are doubtful; see the notes after them.", "structure": {"cell": {"a": 3.611, "c": 9.139}, "sites": [["Ca", "1a", 0, 0, 0], ["Y", "1a", 0, 0, 0.3942], ["Y", "1b", 0.5, 0.5, 0.6686], ["Zn", "1b", 0.5, 0.5, 0.2127]], "relaxed_in": "r²SCAN", "before_relaxation": {"source": "a calculated one from the Alexandria database", "space_group": "P4mm", "cell": {"a": 3.582, "c": 9.139}, "sites": [["Ca", "1a", 0, 0, 0], ["Y", "1a", 0, 0, 0.4051], ["Y", "1b", 0.5, 0.5, 0.6793], ["Zn", "1b", 0.5, 0.5, 0.2158]]}}, "values": {"formation_energy_eV_per_atom": -0.117, "energy_above_hull_meV_per_atom": 88, "cohesive_energy_eV_per_atom": 3.07, "band_gap_eV": 0.0, "states_at_fermi_level_per_eV_per_atom": 0.8, "unenhanced_sommerfeld_coefficient_mJ_per_K2_per_mol_of_atoms": 1.88, "density_g_per_cm3": 3.95, "volume_Å3_per_atom": 29.79, "magnetic_order": "antiferromagnetic", "kind_of_order_is_decided_in_this_method": false, "net_moment_μB_per_formula_unit": 0.0, "dimensions_of_bonding": 3, "is_polar": true, "nearest_neighbours_Å": {"Y–Zn": 3.05, "Ca–Zn": 3.21, "Y–Y": 3.58}, "neighbours": {"Ca": "4 Zn at 3.21 Å, 5 Y (1 at 3.60 and 4 at 3.96 Å) and 4 Ca at 3.61 Å", "Y1": "4 Zn at 3.05 Å, 8 Y (4 at 3.58 and 4 at 3.61 Å) and 1 Ca at 3.60 Å", "Y2": "8 Y (4 at 3.58 and 4 at 3.61 Å) and 4 Ca at 3.96 Å", "Zn": "4 Y at 3.05 Å and 4 Ca at 3.21 Å"}, "shortest_distances_of_other_pairs_Å": {"Zn–Zn": 3.61}, "lowest_mixture_of_other_formulas": [{"formula": "Y2Zn", "space_group": "Pnma", "share_of_atoms": 0.75, "formation_energy_eV_per_atom": -0.273, "structure_is_from": "OQMD"}, {"formula": "Ca", "share_of_atoms": 0.25}], "energy_above_that_mixture_meV_per_atom": 88}, "notes_on_the_results": {"notes": ["The magnetic order is undecided, since the lowest states are too close to rank with confidence."]}, "run_times": {"relaxation_and_ground_state": ["The learned potential PET-MAD, first guess at the structure, which DFT may not use (4 atoms): 15 s on 4 vCPUs (AMD EPYC).", "r²SCAN single point, 8 runs: from 11 s (4 atoms, 384 k-points, light settings) to 40 s (8 atoms, 192 k-points, spin-polarised, light settings) on 4 vCPUs (Intel Xeon), summing to 3.3 min.", "r²SCAN single point, 6 runs (spin-polarised): from 13 s to 53 s (both of those: 16 atoms, 96 k-points, light settings) on 16 vCPUs (Intel Xeon), summing to 2.9 min.", "r²SCAN relaxation (4 atoms, 324 k-points, spin-polarised, 5 steps): 57 s on 4 vCPUs (Intel Xeon).", "r²SCAN relaxation, 3 runs (spin-polarised): from 13 s (8 atoms, 162 k-points, 4 steps) to 3.1 min (4 atoms, 1,800 k-points, 11 steps) on 16 vCPUs (Intel Xeon), summing to 5.4 min.", "r²SCAN single point with band energies (8 atoms, 900 k-points, bands at 124 k-points, spin-polarised): 34 s on 16 vCPUs (Intel Xeon).", "Together these used 2.7 vCPU-hours."]}}